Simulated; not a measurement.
{"formula": "AgCu2GeF8", "space_group": "P-1", "property": "relaxed structure and formation energy", "method": {"name": "r²SCAN+U (U = 3 eV on Cu)", "program": "dft", "known_error": "On oxides, oxysalts and halides of mono- and divalent Cu in our tests, each left out of the fit of its elements' energies, it missed measured formation enthalpies by 0.02 eV per atom on average. Its competing phases and elements may have used one too. Put on one zero, their energies agreed within 0.13 meV per atom in nine of ten, but about one magnetic run in fifty ended in another state."}, "notes": ["A learned potential took the relaxation's first steps, and DFT finished it. No distortion of lower symmetry was looked for, except any that an order of spins or orbitals brings, so the crystal may be unstable against one.", "The hull is built from a list of measured and predicted phases of these elements, in the same method. Most of those were relaxed by a learned potential and then loosely by DFT, which in a few left the potential's cell as it was.", "The energies of the metals with a U, and of O₂, F₂ and Cl₂, each have a shift that is fitted to measured formation enthalpies.", "The states at the Fermi level are averaged over about 0.1 eV.", "A label such as F1 counts that element's sites, in the structure's order.", "The formation energy is relative to fcc Ag, Cu's fitted energy, diamond Ge and F₂'s fitted energy.", "Our list of phases has no other structure of this formula, so none was compared.", "r²SCAN+U can choose the wrong magnetic order, or give one to a crystal that really has none."], "caution": "Some of these results are doubtful; see the notes after them.", "values": {"formation_energy_eV_per_atom": -1.957, "energy_above_hull_meV_per_atom": 95, "band_gap_eV": 0.0, "states_at_fermi_level_per_eV_per_atom": 0.44, "unenhanced_sommerfeld_coefficient_mJ_per_K2_per_mol_of_atoms": 1.03, "density_g_per_cm3": 4.86, "volume_Å3_per_atom": 13.08, "magnetic_order": "ferromagnetic", "kind_of_order_is_decided_in_this_method": false, "net_moment_μB_per_formula_unit": 1.0, "dimensions_of_bonding": 3, "is_polar": false, "nearest_neighbours_Å": {"Ge–F": 1.8, "Cu–F": 1.94, "Ag–F": 2.26}, "neighbours": {"Ag": "6 F (2 at 2.26, 2 at 2.56 and 2 at 2.60 Å, the nearest two 180° apart)", "Cu": "5 F at 1.94 to 2.17 Å", "Ge": "6 F (4 at 1.80 and 2 at 1.81 Å) [GeF₆ octahedron]", "F1 and F2": "1 Ge at 1.80 Å, 1 Cu at 2.14 to 2.17 Å (Ge–F–Cu 148°) and 1 Ag at 2.56 to 2.60 Å", "F3": "1 Ge at 1.81 Å and 1 Cu at 2.00 Å (Ge–F–Cu 126°)", "F4": "2 Cu at 1.94 and 2.09 Å and 1 Ag at 2.26 Å"}, "shortest_distances_of_other_pairs_Å": {"Cu–Cu": 3.15, "Cu–Ge": 3.4, "Ag–Cu": 3.52, "Ag–Ge": 3.52}, "lowest_mixture_of_other_formulas": [{"formula": "CuGeF6", "space_group": "P-1", "share_of_atoms": 0.667, "formation_energy_eV_per_atom": -2.374, "structure_is_by_analogy": true}, {"formula": "CuF2", "space_group": "P2_1/c", "share_of_atoms": 0.25, "formation_energy_eV_per_atom": -1.878, "structure_is_from": "the Materials Project"}, {"formula": "Ag", "share_of_atoms": 0.083}], "energy_above_that_mixture_meV_per_atom": 95}, "structure": {"cell": {"a": 4.723, "b": 4.845, "c": 7.042, "alpha": 80.36, "beta": 81.76, "gamma": 85.31}, "sites": [["Ag", "1a", 0, 0, 0], ["Cu", "2i", 0.4497, 0.4705, 0.228], ["Ge", "1b", 0, 0, 0.5], ["F", "2i", 0.1791, 0.7934, 0.6897], ["F", "2i", 0.2334, 0.8423, 0.3169], ["F", "2i", 0.2481, 0.2742, 0.4762], ["F", "2i", 0.3281, 0.3177, 0.9937]], "relaxed_in": "r²SCAN+U (U = 3 eV on Cu)", "before_relaxation": {"source": "a calculated one from the Alexandria database", "space_group": "P-1", "cell": {"a": 4.907, "b": 4.935, "c": 7.078, "alpha": 81.67, "beta": 82.96, "gamma": 87.09}, "sites": [["Ag", "1a", 0, 0, 0], ["Cu", "2i", 0.4548, 0.4652, 0.2277], ["Ge", "1b", 0, 0, 0.5], ["F", "2i", 0.173, 0.7941, 0.6898], ["F", "2i", 0.199, 0.8204, 0.3164], ["F", "2i", 0.2695, 0.2596, 0.4672], ["F", "2i", 0.3363, 0.3137, 0.9842]]}}, "notes_on_the_results": {"notes": ["The magnetic order is undecided, since the lowest states are too close to rank with confidence.", "Occupations of the d shells' natural orbitals, out of 1 for each spin, with U = 3 eV on Cu: Cu, majority 1.00 × 4, 0.99 and minority 1.00 × 3, 0.99, 0.58.", "The electrons with a U may settle in several states, and this is the lowest that a search found in this cell.", "Its Fermi level lies about 0.2 eV above a gap of about 0.9 eV, with 1 electron between them for every 12 atoms, and about 0.2 eV below a gap of about 0.9 eV, with 1 hole between them for every 12 atoms.", "The crystal comes out as a metal with its U, which suits insulators: a U favours moments, and an order of charges or orbitals that would open a gap can be missed."]}, "run_times": {"relaxation_and_ground_state": ["The learned potential PET-MAD, first guess at the structure, which DFT may not use (12 atoms): 21 s on 4 vCPUs (AMD EPYC).", "r²SCAN+U single point, 4 runs (12 atoms, spin-polarised): from 11 s (36 k-points, light settings) to 21 s (72 k-points) on 4 vCPUs (AMD EPYC), summing to 60 s.", "r²SCAN+U single point, 20 runs: from 10 s (12 atoms, 196 k-points, light settings) to 4.4 min (48 atoms, 180 k-points, spin-polarised) on 16 vCPUs (AMD EPYC), summing to 11 min.", "r²SCAN+U search for the lowest filling of the orbitals, 2 runs (12 atoms, 18 k-points, spin-polarised, light settings): 12 to 36 s each on 4 vCPUs (AMD EPYC).", "r²SCAN+U relaxation, 5 runs (spin-polarised): from 55 s (12 atoms, 640 k-points, 2 steps) to 4.1 min (48 atoms, 72 k-points, 7 steps) on 16 vCPUs (AMD EPYC), summing to 11 min.", "r²SCAN+U single point with band energies, 2 runs (12 atoms, 720 k-points, spin-polarised): 64 s (bands at 44 k-points) and 65 s (bands at 742 k-points) on 16 vCPUs (AMD EPYC).", "Together these used 6.5 vCPU-hours."]}}